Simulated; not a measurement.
{"formula": "TaGe2", "space_group": "P6_422", "property": "optical response and colour of a metal", "method": {"name": "r²SCAN", "program": "dft", "known_error": "In our tests on 21 metals, its reflectance near 633 nm missed the measured one by 4 percentage points in the median, but by 19 to 28 in copper, TiN and AuAl₂, and in an earlier test by 38 in VN."}, "notes": ["The spectrum is that of independent particles, without local fields or spin–orbit coupling. The free electrons' damping isn't calculated, but taken as 0.1 eV. The transitions between bands are smeared by 0.1 eV, and their lifetimes, which would smooth peaks and dips, are left out.", "A reflectance is a flat surface's at normal incidence, and the colour is that of its mirror reflection in daylight. They and ε are means over polarisations. The film is free-standing and has that mean ε, and the sunlight is AM1.5G. The sphere is far smaller than the wavelength, and a value for a range is a mean over photon energy.", "The lowest plasmon is taken as the first energy at which ε₁ rises through zero with an ε₂ under 2, or under 5 if that zero is sharp. The strongest peak of energy loss can lie far higher. Over 8 eV ε₁ often grazes zero, so the plasmon can be many eV wide, and another zero could have counted. Its energy hasn't been tested against measurement."], "values": {"unscreened_plasma_energy_of_free_electrons_eV": 3.83, "polarisation_of_plasmon_and_onset": "none, as they are those of the mean ε", "lowest_plasmon_eV": 19.87, "interband_onset_eV": null, "reflectance_percent": {"450 nm": 56, "550 nm": 58, "633 nm": 55, "650 nm": 53}, "permittivity_at_633_nm": {"ε1": 23, "ε2": 28}, "interband_ε2": {"0.5 eV": 42, "0.75 eV": 35, "1 eV": 30, "1.25 eV": 23, "1.5 eV": 19, "2 eV": 30, "3 eV": 27, "5 eV": 17}, "colour_CIELAB": {"L*": 80, "a*": -2, "b*": 1, "C*": 2}, "sunlight_absorbed_by_an_opaque_piece_percent": 45, "daylight_through_a_10_nm_film_percent": 12, "width_of_hyperbolic_range_eV": 0.0, "absorption_of_a_small_sphere_in_water_um2_per_um3": {"400 to 700 nm": 7.5, "700 to 1350 nm": 4.0}, "mean_interband_ε2_from_800_to_2500_nm": 28}, "structure": {"cell": {"a": 4.97, "c": 6.744}, "sites": [["Ta", "3c", 0.5, 0, 0], ["Ge", "6i", 0.1636, 0.3272, 0]], "relaxed_in": "r²SCAN", "starting_structure": "a calculated one from the Alexandria database"}, "ground_state": {"method": "r²SCAN", "program": "dft", "energy_above_hull_meV_per_atom": 26, "magnetic_order": "none"}, "notes_on_the_results": {"notes": ["The free electrons' plasma energy is 3.83 eV (3.8 across c and 3.9 along c). The mean ε₁ first rises through zero at 0.74 eV, but with an ε₂ of 39 that is too damped to count as a plasmon. The lowest zero that is sharp, or has little loss, is the plasmon at 19.87 eV.", "Up to 8 eV, the mean ε₂ of the transitions between bands has a local peak of 35 at 2.2 eV. It is already over 1 at 0.3 eV, the lowest energy that is looked at, so no onset is given. A clear window, in which it stays under 1 just above the plasmon, is looked for only where the plasmon lies under 5 eV.", "At 633 nm, depending on the polarisation, it reflects 56% across c and 52% along c, a contrast of 4 points.", "Between 0.5 and 5 eV, a small sphere of it in water absorbs with its most prominent peak at 1.32 eV, where its cross-section for each volume is 4.7 μm² per μm³ and ε is 9.1 + 19i for the polarisation that absorbs most. By 5 eV that cross-section has risen further, to 30. The sphere's plasmon needs ε₁ near −3.5 and a small ε₂.", "From 3.05 eV to 4.33 eV, ε₁ is negative for one polarisation and positive for another, and that is the widest of several such stretches. But to count as hyperbolic it has to be larger in size than ε₂ in both, and no such range is 0.05 eV wide. Within that stretch it comes nearest at 3.52 eV, where ε is −4.4 + 19i across c and 6.3 + 18i along c."]}, "run_times": {"this_property": ["r²SCAN single point with independent-particle optics (9 atoms, 567 k-points, 59 empty bands): 39 min on 4 vCPUs (AMD EPYC)."]}}